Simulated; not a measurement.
{"formula": "MgRhSi2", "space_group": "Cmcm", "property": "Bader charges", "method": {"name": "r²SCAN, with Bader's analysis of the density", "program": "our DFT code", "known_error": "In our tests on over 100 crystals, our DFT code's and VASP's mean charges of an element differed by 0.01 e in the median, and by about 0.3 e at most, in perchlorates, where our DFT code's match a calculation with all the electrons."}, "notes": ["A Bader charge is not an oxidation state: in a salt it's usually smaller, and in an alloy it also counts how the atoms share the space.", "Our own script averages the atoms' charges, and gives any maximum of the density on a bond between two like atoms of a non-metal or metalloid to those atoms.", "Electrons between the atoms, as in an electride, count as an atom's unless the density has a maximum there."], "structure": {"cell": {"a": 3.735, "b": 8.938, "c": 7.235}, "sites": [["Mg", "4c", 0, 0.0692, 0.25], ["Rh", "4c", 0, 0.7857, 0.25], ["Si", "8f", 0, 0.3566, 0.0422]], "relaxed_in": "r²SCAN", "starting_structure": "a calculated one from the Alexandria database"}, "values": {"mean_charges_e": {"Mg": 1.62, "Rh": -1.73, "Si": 0.06}, "mean_basin_volumes_Å3": {"Mg": 5.7, "Rh": 21.7, "Si": 16.5}}, "ground_state": {"method": "r²SCAN", "program": "our DFT code", "energy_above_hull_meV_per_atom": 40, "magnetic_order": "none"}, "run_times": {"this_property": ["Our DFT code, r²SCAN single point with Bader charges (8 atoms, 800 k-points): 33 s on 4 vCPUs (AMD EPYC)."]}}